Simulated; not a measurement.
{"title": "BH₃(g) → BH₂* + H*, at an atom of a step's edge and a top atom bonded to it (bare Si and bare C) on otherwise H-covered 4H-SiC(000-1) with bilayer steps", "sort": "dissociative adsorption", "process": "epitaxy on 4H-SiC from the vapour, or its doping, pretreatment or contamination", "equation": "BH₃(g) → BH₂* + H*", "surface": "H-covered 4H-SiC(000-1) with bilayer steps: the face that ends in C, with a strip of the top bilayer, four zigzag chains wide, that runs along ⟨11-20⟩ and repeats every eight. The slab is two atomic layers thinner between the strips. The site is at the edge that ends in atoms with one dangling bond each. At the other edge, a top atom of Si is bonded to the lower terrace, and one of C bears two H. The terraces are far narrower than an off-axis wafer's, and only one of the polytype's two sorts of bilayer is on top. Each dangling bond bears H, except at the reacting site. The site is an atom of a step's edge and a top atom bonded to it (Si and C), which are bare. What it costs to uncover a site isn't counted. In the equation, * marks a group on the surface.", "molecules": ["borane"], "series": [{"series": "dissociative adsorption, as the site changes (reaction: BH₃(g) → BH₂* + H*; crystal: 4H-SiC; face: (000-1) with bilayer steps; cover of the other sites: H)", "what_changes": "the site", "here": "at an atom of a step's edge and a top atom bonded to it (bare Si and bare C)"}, {"series": "dissociative adsorption, as the reaction changes (crystal: 4H-SiC; face: (000-1) with bilayer steps; cover of the other sites: H; at an atom of a step's edge and a top atom bonded to it (bare Si and bare C))", "what_changes": "the reaction", "here": "BH₃(g) → BH₂* + H*"}, {"series": "dissociative adsorption, as the face changes (reaction: BH₃(g) → BH₂* + H*; crystal: 4H-SiC; cover of the other sites: H; site: an atom of a step's edge and a top atom bonded to it)", "what_changes": "the face", "here": "(000-1) with bilayer steps, at an atom of a step's edge and a top atom bonded to it (bare Si and bare C)"}], "method": {"slab": "The slab has 6 atomic layers, and was built at the bulk's r²SCAN+rVV10 lattice constants. Its lowest two layers are held, as is the underside's ending of H. The top's reconstruction and cover were chosen, and weren't tested against others. For this record DFT relaxed all but the 96 held atoms of the slab's 230 (Si₈₀C₈₀H₇₀), in a periodic cell of 12.30 by 21.30 Å at 90° (2.62 nm²) that is 25 Å high.", "dft": "Plane-wave PAW DFT in our DFT code, with a cutoff of 510 eV (around which the plane waves fade out), the single k-point (0.25, 0.25), Gaussian smearing of 0.02 eV and a dipole correction. Each gas is one molecule in a box, at the same cutoff. Structures were converged on r²SCAN+rVV10's own forces, to 0.03 eV/Å unless a doubt says otherwise, by our optimiser, in which a learned potential only chooses the next point. Each energy is then a single point with a search for lower electronic states, magnetic ones included. The values in HSE06-D3(BJ), rev-vdW-DF2, RPBE and ωB97M-V are such single points on r²SCAN+rVV10's structures, and not those methods' own minima or saddles. RPBE has no dispersion term, so can put a state that dispersion binds, as it does a large adsorbed molecule, far too high.", "search": "Paths were searched with the potential PET-MAD (PET-MAD-S 1.6, learned from r²SCAN without spin), with D3(BJ) added. From 2 choices of reacting atoms it relaxed 80 poses with the bonds half made, tried to climb from 6 of them to saddles, and drove the bonds from 10 other starts, and found 3 paths, repeats included. The choices were of these sorts: BH₂ goes to the Si atom and H to the C atom; BH₂ goes to the C atom and H to the Si atom. One of the lowest paths was then tried in DFT. Each saddle has a negative curvature in DFT, and was followed down on both sides. A lower path, or another reaction altogether, may exist. Any barrier between the gas and the path's start wasn't searched for in DFT.", "zero_point_terms": "They are harmonic, from the vibrations of 14 atoms at and around the reacting bonds, with all the others held. Each is for r²SCAN+rVV10's own states, and needn't suit a method whose value is between others.", "warnings": "The optimiser's points go through the program's interface for dynamics, which can warn of a trajectory's energy whenever the search jumps to an unrelated structure. A real change of electronic state at a given structure shows against its single point, and is then listed as a doubt."}, "known_errors": ["This sort of step missed our check against measurements. Against 3 measured activation energies of hydrides' and HCl's sticking on Si(001) and Ge(001), with zero-point terms added and the lowest of our mechanisms for each, r²SCAN+rVV10 was off by 0.33 eV on average (98% of their mean size), and too low in each. On the same structures the error was 0.26 eV (77%) in HSE06-D3(BJ), 0.21 eV (62%) in rev-vdW-DF2, 0.19 eV (57%) in RPBE. An apparent activation energy of sticking is only a rough measure of the saddle's energy from the gas.", "In 94 random steps of this kind, a second search with two to four times the tries found a path more than 0.1 eV lower, or one with no barrier, in 6, where barriers averaged 1.0 eV. Six slower ones hadn't ended, and neither search can find a mechanism that wasn't among its routes.", "On our structures, mostly of non-metals, VASP's single points repeated 133 of r²SCAN+rVV10's barriers to 0.008 eV on average (1% of their mean size), and 159 reaction energies to 0.012 eV (1%). A finer k-mesh moved such values by under 0.01 eV on average (under 1%), and by 0.17 eV at most.", "Energies are electronic ones, extrapolated to no smearing, with no zero-point, thermal or entropy terms and no spin–orbit coupling. They hold for this slab and coverage, and the slab's size wasn't varied for this case."], "reacting_bonds": {"site_and_mechanism": "BH₂ goes to the C atom and H to the Si atom", "bonds_to_form": ["B231–C2", "H232–Si19"], "bonds_to_break": ["B231–H232"]}, "outcome": "One saddle was found on the path.", "values": [{"quantity": "barrier", "definition": "The energy of the saddle less that of the path's start.", "eV": {"r²SCAN+rVV10": 0.07, "HSE06-D3(BJ)": 0.06, "rev-vdW-DF2": 0.08, "RPBE": 0.06, "ωB97M-V": 0.05}, "agreement": "The slab's 4 methods with dispersion span 0.03 eV.", "zero_point_term_to_add_eV": {"r²SCAN+rVV10": -0.01}}, {"quantity": "saddle's energy from the gas", "definition": "The energy of the saddle less that of the reactants apart. It's negative where the saddle lies below the gas's level.", "eV": {"r²SCAN+rVV10": -2.02, "HSE06-D3(BJ)": -2.12, "rev-vdW-DF2": -1.98, "RPBE": -1.56, "ωB97M-V": -1.98}, "agreement": "The slab's 4 methods with dispersion agree on the sign, and span 0.14 eV, or 7% of r²SCAN+rVV10's value. RPBE, without dispersion, has the same sign as r²SCAN+rVV10.", "zero_point_term_to_add_eV": {"r²SCAN+rVV10": 0.11}}, {"quantity": "reverse barrier", "definition": "The energy of the saddle less that of the path's end.", "eV": {"r²SCAN+rVV10": 1.33, "HSE06-D3(BJ)": 1.33, "rev-vdW-DF2": 1.25, "RPBE": 1.16, "ωB97M-V": 1.44}, "agreement": "The slab's 4 methods with dispersion span 0.19 eV, or 14% of r²SCAN+rVV10's value.", "zero_point_term_to_add_eV": {"r²SCAN+rVV10": -0.01}}, {"quantity": "adsorption energy", "definition": "The energy of the path's start less that of the reactants apart. It's negative where the gas binds. In that state C2–B231 formed already, though none of the step's bonds has parted. Only places near the reacting sites were searched.", "eV": {"r²SCAN+rVV10": -2.09, "HSE06-D3(BJ)": -2.18, "rev-vdW-DF2": -2.05, "RPBE": -1.62, "ωB97M-V": -2.03}, "agreement": "The slab's 4 methods with dispersion agree on the sign, and span 0.15 eV, or 7% of r²SCAN+rVV10's value. RPBE, without dispersion, has the same sign as r²SCAN+rVV10.", "zero_point_term_to_add_eV": {"r²SCAN+rVV10": 0.12}}, {"quantity": "reaction energy", "definition": "The energy of the path's end less that of the reactants apart. It's negative where the step releases energy. The product is the minimum in which this path ends, and may not be the lowest.", "eV": {"r²SCAN+rVV10": -3.35, "HSE06-D3(BJ)": -3.44, "rev-vdW-DF2": -3.23, "RPBE": -2.72, "ωB97M-V": -3.42}, "agreement": "The slab's 4 methods with dispersion agree on the sign, and span 0.21 eV, or 6% of r²SCAN+rVV10's value. RPBE, without dispersion, has the same sign as r²SCAN+rVV10.", "zero_point_term_to_add_eV": {"r²SCAN+rVV10": 0.11}}], "rate_constants": {"about": "log₁₀ of rates in s⁻¹ over one saddle at one site, by harmonic transition-state theory. Each takes its method's energies, and r²SCAN+rVV10's quantum vibrations of the atoms that the zero-point terms cover, with those under 50 cm⁻¹ raised to that. The spread is that of the methods with dispersion. It isn't the whole error, since tunnelling, other paths, anharmonic motion and the other atoms' entropy are left out. None is given where a barrier is too low for the theory, or from a molecule that the method binds by under 3kT. They haven't been checked against measurements, and aren't rates of growth or etching.", "tables": [{"of": "From the path's start over the saddle. The molecule can desorb instead, so this doesn't rank gases by how readily they react.", "rates": [{"celsius": 1100, "log10_per_second": {"r²SCAN+rVV10": 12.3, "HSE06-D3(BJ)": 12.3, "rev-vdW-DF2": 12.2, "RPBE": 12.3, "ωB97M-V": 12.3}, "spread_in_decades": 0.1}, {"celsius": 1350, "log10_per_second": {"r²SCAN+rVV10": 12.3, "HSE06-D3(BJ)": 12.3, "rev-vdW-DF2": 12.3, "RPBE": 12.3, "ωB97M-V": 12.4}, "spread_in_decades": 0.1}, {"celsius": 1600, "log10_per_second": {"r²SCAN+rVV10": 12.3, "HSE06-D3(BJ)": 12.4, "rev-vdW-DF2": 12.3, "RPBE": 12.3, "ωB97M-V": 12.4}, "spread_in_decades": 0.1}]}, {"of": "Backwards from the path's end over the saddle.", "rates": [{"celsius": 1100, "log10_per_second": {"r²SCAN+rVV10": 7.6, "HSE06-D3(BJ)": 7.6, "rev-vdW-DF2": 7.9, "RPBE": 8.2, "ωB97M-V": 7.2}, "spread_in_decades": 0.7}, {"celsius": 1350, "log10_per_second": {"r²SCAN+rVV10": 8.3, "HSE06-D3(BJ)": 8.3, "rev-vdW-DF2": 8.6, "RPBE": 8.9, "ωB97M-V": 8.0}, "spread_in_decades": 0.6}, {"celsius": 1600, "log10_per_second": {"r²SCAN+rVV10": 8.9, "HSE06-D3(BJ)": 8.9, "rev-vdW-DF2": 9.1, "RPBE": 9.3, "ωB97M-V": 8.6}, "spread_in_decades": 0.5}]}]}, "notes": ["In the potential, 3 of the 3 paths that were found reached the product with no saddle."], "states": {"about": "All of these are r²SCAN+rVV10's, unless a key names another method. An atom's number is its place in the cell, and a bonded neighbour is any atom within about 1.3 times the sum of the covalent radii, which at a saddle can be a mere contact. Energies count from the surface before the step, with any arriving gas far away. An imaginary wavenumber is from DFT's curvature along a direction that the optimiser's model gave, so its size is a lower limit. Stiff vibrations are the harmonic ones above 1300 cm⁻¹, of the atoms around the reacting bonds alone. A slab's gap and edges are those of the whole thin slab at its k-points, surface states and underside included, so they aren't the material's own. Those points omit Γ, so they can overstate even the slab's gap, and serve only to compare states. Where a molecule has no bound empty level, its LUMO is a state of its box. The dipole is the whole cell's, and is positive where its positive end is on top.", "in_order": [{"state": "the surface before the step", "is": "a minimum", "stiff_vibrations_per_cm": [2124, 3048], "bonded_neighbours_Å": {"C2": "Si19 1.74, Si18 1.82, Si22 1.85", "Si19": "C2 1.74, C3 1.83, C47 1.83"}, "bader_charges_e": {"C2": -2.78, "Si19": 2.72}, "gap_eV": {"r²SCAN+rVV10": 2.13, "HSE06-D3(BJ)": 2.8}, "band_edges_from_the_vacuum_eV": {"r²SCAN+rVV10": {"highest_filled": -4.41, "lowest_empty": -2.27}, "HSE06-D3(BJ)": {"highest_filled": -4.8, "lowest_empty": -2.0}}, "dipole_e_Å": 2.28}, {"state": "the arriving gas", "is": "a molecule of BH₃", "lengths_Å": {"B231–H232": 1.19}, "stiff_vibrations_per_cm": [2560, 2691, 2692], "bonded_neighbours_Å": {"B231": "H233 1.19, H234 1.19, H232 1.19", "H232": "B231 1.19"}, "bader_charges_e": {"B231": 1.93, "H232": -0.64}, "homo_lumo_gap_eV": {"r²SCAN+rVV10": 6.27, "HSE06-D3(BJ)": 7.17}}, {"state": "the path's start", "is": "a minimum", "energy_eV": -2.09, "lengths_Å": {"B231–C2": 1.69, "H232–Si19": 2.95, "B231–H232": 1.22}, "stiff_vibrations_per_cm": [2158, 2352, 2367, 2377, 3043], "bonded_neighbours_Å": {"C2": "B231 1.69, Si19 1.77, Si18 1.86, Si22 1.91", "Si19": "C2 1.77, C3 1.81, C47 1.82", "B231": "H232 1.22, H234 1.22, H233 1.22, C2 1.69", "H232": "B231 1.22"}, "bader_charges_e": {"C2": -2.77, "Si19": 2.73, "B231": 1.84, "H232": -0.66, "sum over the atoms from the gas": -0.12}, "gap_eV": {"r²SCAN+rVV10": 2.26, "HSE06-D3(BJ)": 2.94}, "dipole_e_Å": 1.58}, {"state": "the saddle", "is": "a saddle", "energy_eV": -2.02, "lengths_Å": {"B231–C2": 1.7, "H232–Si19": 2.53, "B231–H232": 1.25}, "angles_deg": {"H232–B231–C2": 107, "B231–H232–Si19": 81}, "imaginary_wavenumber_per_cm": 153, "stiff_vibrations_per_cm": [2158, 2191, 2375, 2406, 3062], "bonded_neighbours_Å": {"C2": "B231 1.70, Si19 1.76, Si18 1.85, Si22 1.87", "Si19": "C2 1.76, C3 1.81, C47 1.82", "B231": "H234 1.22, H233 1.22, H232 1.25, C2 1.70", "H232": "B231 1.25"}, "bader_charges_e": {"C2": -2.82, "Si19": 2.76, "B231": 1.83, "H232": -0.65, "sum over the atoms from the gas": -0.12}, "gap_eV": {"r²SCAN+rVV10": 2.27, "HSE06-D3(BJ)": 2.95}, "dipole_e_Å": 1.66}, {"state": "the path's end", "is": "a minimum", "energy_eV": -3.35, "lengths_Å": {"B231–C2": 1.53, "H232–Si19": 1.49, "B231–H232": 3.08}, "stiff_vibrations_per_cm": [2146, 2154, 2508, 2563, 3003], "bonded_neighbours_Å": {"C2": "B231 1.53, Si18 1.88, Si22 1.89, Si19 1.89", "Si19": "H232 1.49, C3 1.87, C47 1.88, C2 1.89", "B231": "H234 1.20, H233 1.20, C2 1.53", "H232": "Si19 1.49"}, "bader_charges_e": {"C2": -2.85, "Si19": 2.86, "B231": 1.96, "H232": -0.71, "sum over the atoms from the gas": -0.06}, "gap_eV": {"r²SCAN+rVV10": 2.81, "HSE06-D3(BJ)": 3.49}, "dipole_e_Å": 2.27}]}, "structures": {"about": "Positions in Å of the reacting groups and the atoms that hold them, with the vacuum along +z. The slab is periodic in its plane, so two bonded atoms may be printed a cell apart. The minima and saddles are r²SCAN+rVV10's.", "the path's start": "C2 4.61 9.70 13.19; C3 7.69 9.71 13.13; Si18 3.09 8.87 12.53; Si19 6.11 9.17 12.41; Si22 4.61 11.50 12.54; C47 6.15 8.89 10.62; B231 4.62 9.77 14.88; H232 5.69 9.40 15.32; H233 4.39 10.91 15.26; H234 3.72 9.03 15.28", "the saddle": "C2 4.60 9.73 13.13; C3 7.69 9.72 13.12; Si18 3.09 8.87 12.52; Si19 6.11 9.17 12.42; Si22 4.60 11.51 12.55; C47 6.16 8.87 10.62; B231 4.89 9.33 14.76; H232 5.63 8.33 14.77; H233 5.42 10.24 15.37; H234 3.83 8.99 15.28", "the path's end": "C2 4.60 9.75 13.16; C3 7.68 9.73 13.12; Si18 3.09 8.85 12.51; Si19 6.14 8.87 12.51; Si22 4.62 11.52 12.52; C47 6.14 8.88 10.63; B231 4.67 9.63 14.69; H232 6.12 7.47 13.03; H233 5.05 10.53 15.39; H234 4.38 8.60 15.24"}, "run_times": ["relaxations with the learned potential PET-MAD and D3(BJ) (230 atoms): 66 s on 8 vCPUs (AMD EPYC).", "search for the step's paths with the learned potential PET-MAD and D3(BJ) (234 atoms): 5,810 s on 16 vCPUs (AMD EPYC).", "r²SCAN+rVV10 relaxation in our DFT code, with the learned potential PET-MAD choosing the steps, 2 runs (230 to 234 atoms): 123 to 376 s each on 16 vCPUs (AMD EPYC 9755, Intel Xeon).", "r²SCAN+rVV10 single point in our DFT code, with a search for lower electronic states, 5 runs (230 to 234 atoms): 225 to 443 s each on 16 vCPUs (AMD EPYC, AMD EPYC 9755, Intel Xeon).", "r²SCAN+rVV10 relaxation of a molecule in our DFT code, with the learned potential PET-MAD choosing the steps (4 atoms): 18 s on 8 vCPUs (AMD EPYC).", "r²SCAN+rVV10 single point of a molecule in our DFT code, with a search for lower electronic states (4 atoms): 20 s on 8 vCPUs (AMD EPYC).", "r²SCAN+rVV10 search for saddles and their ends in our DFT code, with the learned potential PET-MAD choosing the steps (234 atoms): 3,106 s on 16 vCPUs (Intel Xeon).", "rev-vdW-DF2 single point of a molecule in our DFT code, with a search for lower electronic states (4 atoms): 9 s on 8 vCPUs (AMD EPYC).", "RPBE single point of a molecule in our DFT code, with a search for lower electronic states (4 atoms): 6 s on 8 vCPUs (AMD EPYC).", "HSE06-D3(BJ) single point of a molecule in our DFT code, with a search for lower electronic states (4 atoms): 12 s on 8 vCPUs (AMD EPYC).", "ωB97M-V single point of a molecule in our DFT code, with a search for lower electronic states (4 atoms): 25 s on 8 vCPUs (AMD EPYC).", "rev-vdW-DF2 single point in our DFT code, with a search for lower electronic states (230 atoms): 135 s on 16 vCPUs (AMD EPYC).", "RPBE single point in our DFT code, with a search for lower electronic states (230 atoms): 126 s on 16 vCPUs (Intel Xeon).", "HSE06-D3(BJ) single point in our DFT code, with a search for lower electronic states (230 atoms): 30 s on one H200.", "ωB97M-V single point in our DFT code, with a search for lower electronic states (230 atoms): 111 s on one H200.", "rev-vdW-DF2 single points on 3 structures in our DFT code, with a search for lower electronic states (234 atoms): 733 s on 16 vCPUs (AMD EPYC 9755).", "RPBE single points on 3 structures in our DFT code, with a search for lower electronic states (234 atoms): 275 s on 16 vCPUs (AMD EPYC).", "HSE06-D3(BJ) single points on 3 structures in our DFT code, with a search for lower electronic states (234 atoms): 8,283 s on 16 vCPUs (Intel Xeon).", "a run of our DFT code that needed more memory (234 atoms): 1,159 s on 16 vCPUs (AMD EPYC).", "ωB97M-V single points on 3 structures in our DFT code, with a search for lower electronic states (234 atoms): 12,422 s on 32 vCPUs (AMD EPYC 9755).", "r²SCAN+rVV10 force constants by finite differences in our DFT code, 4 runs (230 to 234 atoms): 950 to 3,505 s each on 16 vCPUs (AMD EPYC, AMD EPYC 9755).", "r²SCAN+rVV10 force constants by finite differences in our DFT code (4 atoms): 39 s on 8 vCPUs (AMD EPYC)."]}